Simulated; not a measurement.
{"formula": "Li2CaPaS4", "space_group": "I-4m2", "property": "Bader charges", "method": {"name": "r²SCAN, with Bader's analysis of the density", "program": "our DFT code", "known_error": "In our tests on over 100 crystals, our DFT code's and VASP's mean charges of an element differed by 0.01 e in the median, and by about 0.3 e at most, in perchlorates, where our DFT code's match a calculation with all the electrons."}, "notes": ["A Bader charge is not an oxidation state: in a salt it's usually smaller, and in an alloy it also counts how the atoms share the space.", "Our own script averages the atoms' charges, and gives any maximum of the density on a bond between two like atoms of a non-metal or metalloid to those atoms.", "The values leave out spin–orbit coupling.", "The remaining notes are on the crystal's structure and ground state.", "Few compounds of Pa have been made, so a missing competing phase is likelier than usual.", "A partly filled 5f shell has several states in r²SCAN, and a calculation can end in one that is up to 0.1 eV per atom above the lowest, with another gap and another ranking of the magnetic orders.", "r²SCAN puts the filled 5f levels of protactinium too high and the empty ones too low, so the real gap may be much wider than r²SCAN's.", "With spin–orbit coupling a gap in r²SCAN is usually too narrow, so it needn't be nearer the real one than the gap without.", "r²SCAN can choose the wrong magnetic order, or give one to a crystal that really has none."], "caution": "The crystal's structure or ground state is in some doubt; see the notes after the results.", "values": {"mean_charges_e": {"Li": 0.91, "Ca": 1.5, "Pa": 2.24, "S": -1.39}, "mean_basin_volumes_Å3": {"Li": 4.1, "Ca": 12.8, "Pa": 19.9, "S": 32.5}}, "structure": {"cell": {"a": 5.533, "c": 11.175}, "sites": [["Li", "2a", 0, 0, 0], ["Li", "2c", 0, 0.5, 0.25], ["Ca", "2b", 0, 0, 0.5], ["Pa", "2d", 0, 0.5, 0.75], ["S", "4e", 0, 0, 0.2478], ["S", "4f", 0, 0.5, 0.5101]], "relaxed_in": "r²SCAN", "starting_structure": "a calculated one from the Alexandria database"}, "ground_state": {"method": "r²SCAN", "program": "our DFT code", "energy_above_hull_meV_per_atom": 25, "magnetic_order": "ferromagnetic", "kind_of_order_is_decided_in_this_method": false}, "notes_on_the_results": {"notes": ["The remaining notes are on the crystal's structure and ground state.", "The ground state's moments on protactinium are the spins alone, without the orbital moments that spin–orbit coupling brings. The real moments on protactinium, and their order, may be quite different, or they may vanish.", "The magnetic order is undecided, since the states that were compared may fill their orbitals differently.", "The gap depends on the magnetic order: on the k-points of the final runs in r²SCAN, an order with opposed spins at +6.0 meV per Pa has a gap about 0.3 eV wider than the given order's."]}, "run_times": {"this_property": ["Our DFT code, r²SCAN single point with Bader charges (8 atoms, 245 k-points, spin-polarised): 26 s on 4 vCPUs (AMD EPYC)."]}}